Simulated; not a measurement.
{"formula": "HfMo2O8", "space_group": "C2/c", "property": "lattice thermal conductivity", "of": {"temperature_K": 600}, "method": {"name": "the phonons' Boltzmann equation with three-phonon, four-phonon and isotope scattering, and wave-like tunnelling between branches, on forces from r²SCAN", "program": "The DFT code, phono3py 4.13 and FourPhonon 1.3, with our own scripts for the force constants", "known_error": "In our test of r²SCAN near 300 K on 7 crystals with such strongly damped phonons, it was typically a factor of 1.4 from the measured value, and mostly too low."}, "notes": ["The crystal is taken as perfectly ordered, and any mixing of its elements on one kind of site, as in a solid solution, would usually lower the conductivity, and greatly if their masses differ widely.", "The conductivity is a mean over directions, for the perfect lattice as it is at 0 K, whether or not that survives to this temperature.", "The force constants were fitted to the forces in 70 randomly displaced supercells, with Born charges found by perturbation theory with r²SCAN.", "The strongest bonds set the cubic forces' share, which says little of a loosely held atom.", "The carriers' medians are weighted by the heat that each mode carries, and that of the free path needn't be the product of the other two. These medians follow whichever modes still carry the heat, so more scattering can raise them.", "Branches are counted from the lowest at each wavevector.", "The phonons' mesh has 350 wavevectors, and a listed mode's share of the heat is that of all its equivalent wavevectors together. The modes nearest Γ also stand for the longer waves that the mesh misses, so their shares, and those of the lowest frequencies, depend on the mesh. The four-phonon rates are sampled at random, so the lifetime and share of a mode that is scattered mostly that way can be far off.", "Tunnelling between branches is in the conductivity, and is left out of the shares of the heat and of the medians. Tunnelling isn't calculated again for any figure in grains, with one isotope or without four-phonon scattering.", "The grains' walls are taken to scatter every phonon.", "Wavevectors q are in the reciprocal axes of the conventional cell.", "The values leave out spin–orbit coupling.", "The remaining notes are on the crystal's structure and ground state.", "In a wide-gap oxide of Ti, V, Nb, Ta, Mo or W, the gap in r²SCAN is typically 0 to 15% below the measured edge of absorption, by our tests."], "caution": "Some of these results are doubtful; see the notes after them.", "structure": {"cell": {"a": 11.453, "b": 7.882, "c": 7.444, "beta": 122.28}, "sites": [["Hf", "4e", 0, 0.0192, 0.25], ["Mo", "8f", 0.2179, 0.278, 0.7577], ["O", "8f", 0.0931, 0.1127, 0.58], ["O", "8f", 0.1333, 0.4629, 0.6639], ["O", "8f", 0.1451, 0.2034, 0.2873], ["O", "8f", 0.1534, 0.1644, 0.9381]], "relaxed_in": "r²SCAN", "starting_structure": "a calculated one from the Materials Project"}, "values": {"conductivity_W_per_m_K": 1.5, "conductivity_by_axis_W_per_m_K": {"a": 1.6, "b": 1.3, "c": 1.6}, "principal_conductivities_W_per_m_K": [1.3, 1.5, 1.7], "isotopically_pure_conductivity_W_per_m_K": 1.5, "conductivity_in_100_nm_grains_W_per_m_K": 1.4, "lattice_thermal_diffusivity_mm2_per_s": 0.53, "isochoric_heat_capacity_MJ_per_m3_K": 2.9, "heat_carriers": {"median_free_path_nm": 2.5, "median_speed_km_per_s": 2.5, "median_lifetime_ps": 1.1, "percent_of_heat_capacity_that_carries_half_the_heat": 1.3}, "frequency_below_which_heat_is_carried_cm-1": {"50%": 66, "90%": 672}, "percent_of_heat_by_frequency_cm-1": {"0 to 100": 59, "100 to 200": 11, "200 to 300": 4, "300 to 400": 6, "400 to 500": 2, "500 to 600": 2, "600 to 700": 7, "700 to 800": 4, "over 800": 5}, "percent_of_heat_by_branch": {"1": 18, "2": 25, "3": 9, "4": 2, "5": 2, "6": 2, "7 to 66": 41}, "modes_that_carry_the_most_heat": [{"branch": 2, "at": "q = (0, 1/5, 0)", "equivalent_wavevectors": 2, "frequency_cm-1": 33, "speed_km_per_s": 3.7, "lifetime_ps": 11, "percent_of_heat": 3.1}, {"branch": 1, "at": "q = (1/5, 1/5, −1/7)", "equivalent_wavevectors": 4, "frequency_cm-1": 28, "speed_km_per_s": 2.9, "lifetime_ps": 9.7, "percent_of_heat": 2.5}, {"branch": 2, "at": "q = (1/5, 0, −1/7)", "equivalent_wavevectors": 2, "frequency_cm-1": 22, "speed_km_per_s": 3.1, "lifetime_ps": 18, "percent_of_heat": 2.5}, {"branch": 2, "at": "q = (1/5, 1/5, −1/7)", "equivalent_wavevectors": 4, "frequency_cm-1": 38, "speed_km_per_s": 3.3, "lifetime_ps": 6.8, "percent_of_heat": 2.2}, {"branch": 1, "at": "q = (1/5, 0, 0)", "equivalent_wavevectors": 2, "frequency_cm-1": 19, "speed_km_per_s": 2.8, "lifetime_ps": 19, "percent_of_heat": 2.2}, {"branch": 2, "at": "q = (0, 0, 1/7)", "equivalent_wavevectors": 2, "frequency_cm-1": 22, "speed_km_per_s": 2.9, "lifetime_ps": 17, "percent_of_heat": 2.2}, {"branch": 2, "at": "q = (0, 1/5, 1/7)", "equivalent_wavevectors": 4, "frequency_cm-1": 37, "speed_km_per_s": 3.4, "lifetime_ps": 6.1, "percent_of_heat": 2.1}, {"branch": 1, "at": "q = (0, 0, 1/7)", "equivalent_wavevectors": 2, "frequency_cm-1": 22, "speed_km_per_s": 3.0, "lifetime_ps": 14, "percent_of_heat": 2.0}], "heat_capacity_weighted_anharmonic_linewidth_percent_of_frequency": 5.8, "cubic_forces_at_classical_thermal_displacements_percent_of_harmonic": 19, "four_phonon_percent_of_heat_carrying_phonons_scattering": 29, "tunnelling_percent_of_conductivity": 41}, "ground_state": {"method": "r²SCAN", "program": "dft", "energy_above_hull_meV_per_atom": 0, "magnetic_order": "none"}, "notes_on_the_results": {"notes": ["The direction of the lowest principal value lies along b.", "The conductivity would be 35% higher without four-phonon scattering, and unchanged in the relaxation-time approximation.", "Our own correction for the longest sound waves, which phono3py's mesh samples poorly, gives 8% of the conductivity.", "At 600 K its phonons are strongly damped. Heat then also shifts their frequencies, which is left out, and can change the value by a third or more.", "A separate calculation of its harmonic spectrum, by frozen waves, found no imaginary mode at its own wavevectors."]}, "run_times": {"this_property": ["Drawing of randomly displaced supercells: 2 s on 4 vCPUs (AMD EPYC).", "r²SCAN single point, 56 runs: from 9 s (110 atoms, 2 k-points) to 27 s (110 atoms, 6 k-points) on 16 vCPUs (AMD EPYC), summing to 15 min.", "r²SCAN single point, 18 runs: from 19 s to 28 s (both of those: 66 atoms, 4 k-points) on 4 vCPUs (AMD EPYC), summing to 6.6 min.", "r²SCAN DFPT permittivity and Born charges with their ground state (22 atoms, 36 k-points, 36-point k-mesh for the density and further k-points of its own for the field's response): 4 s on one H100 GPU.", "phono3py and FourPhonon, phonon Boltzmann transport with three-phonon scattering and randomly sampled four-phonon processes, after a fit of force constants to given forces (22 atoms, 350 three-phonon q-points): 6.6 min on 16 vCPUs (Intel Xeon).", "Together these used 6.2 vCPU-hours and 4 s of an H100."]}}